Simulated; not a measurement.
{"formula": "BaEr2CuO5", "space_group": "Pnma", "property": "relaxed structure and ground state", "method": {"name": "LDA", "program": "our DFT code", "in_general": "The crystal is relaxed with density functional theory in our DFT code, a plane-wave PAW code, using LDA, the local density approximation, with spin. DFT starts from a learned potential's guess (PET-MAD or PET-OMat) where that lies near the starting structure, and from the starting structure too where the guess goes far. A few collinear magnetic orders are tried wherever a moment survives, and the relaxation keeps the starting symmetry unless such an order lowers it. All this is at 0 K, for perfectly ordered crystals, without zero-point energy, spin–orbit coupling, a Hubbard U or long-range dispersion forces.", "caveats": ["Holding 4f in the core can leave false steps in formation energy against La and Lu, which keep it in the valence. We haven't measured them in LDA. A frozen 4f shell overstates the lanthanides' contraction. In our r²SCAN tests against measured cells, insulators' volumes were typically 2% too large with Pr or Nd and 1 to 2% too small with Dy to Tm, against 0.5% too large with Y, La or Lu.", "Its PAW files were made for PBE, and in tests two programs' LDA formation energies typically differed by 0.01 eV per atom, and by 0.02 in oxides.", "Our PAW files hold the 4f electrons of Er in the core, as those of a trivalent ion, so its 4f moments and levels are left out unless a method treats that shell by name."]}, "notes": ["Er is calculated as trivalent, with its 4f electrons held in the core, so their moment and levels are left out. Its PAW file is pslibrary's, regenerated by Quantum ESPRESSO 7.5's atomic code with an added f projector that was set by agreement with VASP.", "Holding 4f in the core can leave false steps in formation energy against La and Lu, which keep it in the valence. We haven't measured them in LDA. A frozen 4f shell overstates the lanthanides' contraction. In our r²SCAN tests against measured cells, insulators' volumes were typically 2% too large with Pr or Nd and 1 to 2% too small with Dy to Tm, against 0.5% too large with Y, La or Lu."], "values": {"volume_Å3_per_atom": 12.63, "density_g_per_cm3": 8.99, "formation_energy_eV_per_atom": -3.097, "band_gap_eV": 0.59, "least_direct_gap_eV": 0.61, "magnetic_order_without_4f_moments": "antiferromagnetic", "net_spin_moment_without_4f_moments_μB_per_formula_unit": 0.0, "largest_atomic_spin_moment_without_4f_moments_μB": 0.51}, "structure": {"cell": {"a": 11.864, "b": 5.522, "c": 6.943}, "sites": [["Ba", "4c", 0.0955, 0.25, 0.0698], ["Er", "4c", 0.2115, 0.25, 0.6161], ["Er", "4c", 0.4252, 0.25, 0.8986], ["Cu", "4c", 0.3398, 0.25, 0.2862], ["O", "4c", 0.399, 0.25, 0.5823], ["O", "8d", 0.0664, -0.0054, 0.6652], ["O", "8d", 0.2271, 0.003, 0.3573]], "relaxed_in": "LDA", "starting_structure": "a measured one from the Crystallography Open Database", "before_relaxation": {"space_group": "Pnma", "cell": {"a": 12.12, "b": 5.613, "c": 7.093}, "sites": [["Ba", "4c", 0.096, 0.25, 0.0719], ["Er", "4c", 0.2113, 0.25, 0.6164], ["Er", "4c", 0.427, 0.25, 0.8973], ["Cu", "4c", 0.3408, 0.25, 0.284], ["O", "4c", 0.4084, 0.25, 0.5609], ["O", "8d", 0.0834, 0.0063, 0.6685], ["O", "8d", 0.2197, 0.0004, 0.3371]]}}, "measured": ["Measured at an unlisted temperature: a = 12.120 Å, b = 5.613 Å and c = 7.093 Å (Kan et al., Journal of the European Ceramic Society 21, 2593, 2001; COD 1526526). The relaxed volume is 5.7% smaller. In the measured cell, the relaxed fractional coordinates put every atom within 0.22 Å of its measured place."], "notes_on_the_results": {"notes": ["Relaxed BaEr₂CuO₅: space group Pnma, 36 atoms in the primitive cell, 12.63 Å³ per atom, 8.99 g/cm³", "Neighbours: Ba has 11 O at 2.56 to 3.16 Å. Er1 has 7 O at 2.24 to 2.30 Å. Er2 has 7 O at 2.22 to 2.30 Å and 1 Cu at 2.88 Å. Cu has 5 O (2 at 1.94, 2 at 1.97 and 1 at 2.17 Å) and 2 Er at 2.75 and 2.88 Å [CuO₅ square pyramid]. O1 has 1 Cu at 2.17 Å, 2 Er at 2.22 and 2.24 Å and 3 Ba (1 at 2.56 and 2 at 2.76 Å). O2 and O3 have 1 Cu at 1.94 to 1.97 Å, 3 Er at 2.23 to 2.30 Å and 2 Ba at 2.88 to 3.16 Å. The shortest Ba–Cu distance is 3.19 Å, Er–Er 3.21 Å, Ba–Er 3.44 Å and Ba–Ba 3.70 Å.", "DFT ends in this structure both from the starting structure and from a learned potential's guess.", "Formation energy: −3.097 eV per atom, from bcc Ba (space group Im-3m), hcp Er (space group P6_3/mmc), fcc Cu (space group Fm-3m) and O₂ molecules.", "Magnetism: antiferromagnetic, with no net moment. Spins are opposed in half of the Cu–Cu pairs at 4.92 Å and in all at 5.52 Å. The spins form (010) layers 2.8 Å apart, two up and two down. The moments within atomic spheres, whose radii are about 0.4 of each atom's shortest bond and so grow with it, are Cu ±0.51, O2 ±0.08, O3 ±0.09 μB. Er's 4f moment is left out, since its 4f electrons are held in the core.", "This is the lowest state found from 14 collinear starts. On the structure relaxed from parallel spins, rougher runs with fewer k-points give the states these energies in meV per Cu, by the share of Cu–Cu pairs that are opposed: this order (half at 4.92 Å, all at 5.52 Å, half at 5.56 Å, none at 5.95 Å and none at 6.94 Å), −30; half at 4.92 Å, all at 5.52 Å, half at 5.56 Å, none at 5.95 Å and all at 6.94 Å, −29; none at 4.92 Å, none at 5.52 Å, all at 5.56 Å, all at 5.95 Å and none at 6.94 Å, −25; all at 4.92 Å, none at 5.52 Å, none at 5.56 Å, all at 5.95 Å and none at 6.94 Å, −21; parallel, 0. With the full k-points, and relaxed only where that promised a gain, this state lies 31 meV per Cu below parallel spins. Relaxing this order promised next to no gain, so its structure is the one to which the parallel start relaxed. The list leaves out further states, from −19.6 up. In the list, the state at 0 is a metal.", "Band gap (LDA): 0.59 eV, indirect. The least direct gap is 0.61 eV. That is in the zone of the magnetic cell, which is twice as large as the crystal's primitive cell and folds its bands."]}, "run_times": {"this_calculation": ["The learned potential PET-OMat, first guess at the structure, which DFT may not use (36 atoms): 9 s on 4 vCPUs (Intel Xeon).", "Our DFT code, LDA single point, 3 runs (36 atoms): from 56 s (48 k-points, light settings) to 2.5 min (24 k-points, spin-polarised) on 4 vCPUs (Intel Xeon), summing to 5.9 min.", "Our DFT code, LDA single point, 17 runs (spin-polarised): from 19 s (36 atoms, 48 k-points, light settings) to 89 s (72 atoms, 32 k-points, light settings) on 16 vCPUs, summing to 13 min.", "Our DFT code, LDA relaxation, 2 runs (36 atoms, spin-polarised, 7 steps): 1.8 min (36 k-points) and 3.0 min (80 k-points) on 16 vCPUs (AMD EPYC).", "Our DFT code, LDA single point with band energies, 3 runs (72 atoms, 54 k-points, spin-polarised): from 1.8 min (bands at 13 k-points) to 8.9 min (bands at 80 k-points) on 16 vCPUs, summing to 17 min.", "Together these used 9.7 vCPU-hours."]}}